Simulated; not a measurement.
{"formula": "W2Ni3Si", "space_group": "Amm2", "property": "plasma frequency and Fermi velocity", "method": {"name": "r²SCAN", "program": "The DFT code and BoltzTraP2 26.3.1", "known_error": "In our tests on 28 metals, its plasma frequencies missed the measured ones by 13% in the median and were mostly too high, most of all in the magnets Fe and FeSn, at 1.7 and 2.6 times the measured."}, "notes": ["BoltzTraP2 interpolated the bands from 617 irreducible k-points. The sums over the Fermi surface are at 300 K, without spin–orbit coupling. The plasma frequency is Drude's, unscreened. All electrons are taken to have one mean free path λ, which isn't calculated. Correlations that make electrons heavier are left out.", "These are the figures of the magnetic order that is given, and can change much with that order."], "caution": "The crystal's structure or ground state is in some doubt; see the notes after the results.", "structure": {"cell": {"a": 7.553, "b": 4.733, "c": 8.073}, "sites": [["W", "4c", 0.1831, 0, 0], ["W", "4c", 0.3095, 0, 0.3304], ["Ni", "2a", 0, 0, 0.4962], ["Ni", "2b", 0.5, 0, 0.8494], ["Ni", "4c", 0.2592, 0, 0.6603], ["Ni", "4d", 0, 0.2467, 0.2501], ["Si", "4e", 0.5, 0.2469, 0.0858]], "relaxed_in": "r²SCAN", "starting_structure": "a calculated one from the Materials Project"}, "values": {"plasma_frequency_eV": 2.51, "rms_fermi_velocity_1e5_m_per_s": 2.09, "resistivity_times_mean_free_path_1e-16_ohm_m2": 17.7, "lowest_plasma_frequency_eV": 2.09, "highest_plasma_frequency_eV": 2.84, "resistivity_times_mean_free_path_along_best_axis_1e-16_ohm_m2": 13.5, "resistivity_times_mean_free_path_along_worst_axis_1e-16_ohm_m2": 25.6, "spin_polarisation_of_current_percent": 27}, "ground_state": {"method": "r²SCAN", "program": "dft", "energy_above_hull_meV_per_atom": 93, "magnetic_order": "ferromagnetic", "kind_of_order_is_decided_in_this_method": false}, "notes_on_the_results": {"notes": ["The plasma frequency is 2.84 eV along b, 2.55 along c and 2.09 along a, with a root mean square of 2.51.", "The resistivity times λ is 13.5 × 10⁻¹⁶ Ω m² along b, 17.8 along c and 25.6 along a, with a harmonic mean of 17.7.", "The mean plasma frequency is 2.00 eV for the majority spin and 1.51 eV for the minority spin, which add in squares. In these sums the two spins have 0.41 and 0.26 states per eV and atom, with root-mean-square velocities of 2.13 and 2.02 × 10⁵ m/s. With one relaxation time, the current's spin polarisation is 27%, in favour of the majority spin.", "The remaining notes are on the crystal's structure and ground state.", "The crystal lies 93 meV per atom above another structure of this formula, one from our own calculations in space group R-3m.", "The magnetic order is undecided, since the lowest states are too close to rank with confidence. DFT often gives a metal weak moments that the real one lacks, so this one's may not be real."]}, "run_times": {"this_property": ["r²SCAN single point with band energies, 6 runs (12 atoms, 576 k-points, spin-polarised): from 45 s (bands at 98 k-points) to 2.9 min (bands at 320 k-points) on 16 vCPUs (Intel Xeon), summing to 9.1 min.", "BoltzTraP2, band interpolation and Boltzmann transport, 3 runs (12 atoms, 16 bands): from 6 s (98 irreducible k-points) to 7 s (617 irreducible k-points) on 4 vCPUs (Intel Xeon), summing to 19 s.", "Together these used 2.4 vCPU-hours."]}}